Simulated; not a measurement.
{"formula": "YZr2Pb", "space_group": "Cmcm", "property": "optical response and colour of a metal", "method": {"name": "r²SCAN", "program": "dft", "known_error": "In our tests on 21 metals, its reflectance near 633 nm missed the measured one by 4 percentage points in the median, but by 19 to 28 in copper, TiN and AuAl₂, and in an earlier test by 38 in VN."}, "notes": ["The spectrum is that of independent particles, without local fields or spin–orbit coupling. The free electrons' damping isn't calculated, but taken as 0.1 eV. The transitions between bands are smeared by 0.1 eV, and their lifetimes, which would smooth peaks and dips, are left out.", "A reflectance is a flat surface's at normal incidence, and the colour is that of its mirror reflection in daylight. They and ε are means over polarisations. The film is free-standing and has that mean ε, and the sunlight is AM1.5G. The sphere is far smaller than the wavelength, and a value for a range is a mean over photon energy.", "The lowest plasmon is taken as the first energy at which ε₁ rises through zero with an ε₂ under 2, or under 5 if that zero is sharp. The strongest peak of energy loss can lie far higher. Over 8 eV ε₁ often grazes zero, so the plasmon can be many eV wide, and another zero could have counted. Its energy hasn't been tested against measurement."], "values": {"unscreened_plasma_energy_of_free_electrons_eV": 1.86, "least_unscreened_plasma_energy_over_polarisations_eV": 0.89, "polarisation_of_plasmon_and_onset": "along c", "lowest_plasmon_eV": 14.38, "interband_onset_eV": null, "reflectance_percent": {"450 nm": 46, "550 nm": 53, "633 nm": 50, "650 nm": 50}, "permittivity_at_633_nm": {"ε1": 4.3, "ε2": 20}, "interband_ε2": {"0.5 eV": 42, "0.75 eV": 40, "1 eV": 33, "1.25 eV": 30, "1.5 eV": 26, "2 eV": 20, "3 eV": 14, "5 eV": 10}, "colour_CIELAB": {"L*": 77, "a*": -4, "b*": 5, "C*": 6}, "sunlight_absorbed_by_an_opaque_piece_percent": 46, "daylight_through_a_10_nm_film_percent": 23, "width_of_hyperbolic_range_eV": 0.0, "absorption_of_a_small_sphere_in_water_um2_per_um3": {"400 to 700 nm": 15, "700 to 1350 nm": 4.8}, "mean_interband_ε2_from_800_to_2500_nm": 34}, "structure": {"cell": {"a": 4.41, "b": 21.51, "c": 4.427}, "sites": [["Y", "4c", 0, 0.1893, 0.25], ["Zr", "4c", 0, 0.5516, 0.25], ["Zr", "4c", 0, 0.9468, 0.25], ["Pb", "4c", 0, 0.3382, 0.25]], "relaxed_in": "r²SCAN", "starting_structure": "a guess, made by putting other elements into another crystal's structure, and relaxing or resizing it with learned potentials"}, "ground_state": {"method": "r²SCAN", "program": "dft", "energy_above_hull_meV_per_atom": 0, "magnetic_order": "none"}, "notes_on_the_results": {"notes": ["The free electrons' plasma energy is 1.86 eV (1.7 along a, 0.9 along b and 2.6 along c). The plasmon is given for light polarised along c, where the crystal conducts best. That polarisation's ε₁ first rises through zero at 0.43 eV, but with an ε₂ of 44 that is too damped to count as a plasmon. The lowest zero that is sharp, or has little loss, is the plasmon at 14.38 eV.", "For light polarised along c, the ε₂ of the transitions between bands is already over 1 at 0.3 eV, the lowest energy that is looked at, so no onset is given. A clear window, in which it stays under 1 just above the plasmon, is looked for only where the plasmon lies under 5 eV.", "At 633 nm, depending on the polarisation, it reflects 50% along a, 53% along b and 48% along c, a contrast of 5 points.", "The absorption of a small sphere of it in water has no strong, clear peak between 0.5 and 5 eV, but rises to 51 μm² per μm³ by 5 eV. The sphere's plasmon needs ε₁ near −3.5 and a small ε₂.", "From 2.28 eV to 3.27 eV, ε₁ is negative for one polarisation and positive for another, and that is the widest of several such stretches. But to count as hyperbolic it has to be larger in size than ε₂ in both, and no such range is 0.05 eV wide. Within that stretch it comes nearest at 2.68 eV, where ε is 4.8 + 14i along a, −4.1 + 11i along b and 1.8 + 14i along c."]}, "run_times": {"this_property": ["r²SCAN single point with independent-particle optics (8 atoms, 280 k-points, 138 bands, k·p interpolation between the k-points): 4.5 min on 4 vCPUs (Intel Xeon)."]}}